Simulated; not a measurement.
{"formula": "SrAs3", "space_group": "C2/m", "property": "vacancy", "of": {"defect": "As vacancy", "site": ["As", "8j", 0.1387, 0.2324, 0.8059], "charge": 0}, "method": {"name": "r²SCAN+rVV10 supercell, relaxed in a fixed cell", "program": "dft", "known_error": "In 25 pure metals the vacancy's energy was 0.3 eV from the measured one on average and up to 1.1 eV off; no alloy or metallic compound was checked, and of magnetic compounds only two oxides, whose O vacancies were 0.3 and 0.9 eV too high."}, "notes": ["It is in a supercell of 48 atoms that repeats every 9.6 Å.", "Its cell was run without spin, so no moment was looked for. The defect shifts the Fermi level of so small a cell, so the energy can lie 0.5 eV above a lone defect's.", "In the compound the chemical potential of As is at most its element's, and wherever it is lower, the vacancy costs less by as much.", "An element's sites are numbered in the order in which the structure lists them."], "values": {"formation_energy_with_its_atom_put_in_its_element_eV": 1.16, "the_same_with_no_atom_moved_eV": 1.47, "element_as": "grey As (space group R-3m)", "change_of_net_moment_muB": null}, "structure": {"cell": {"a": 9.61, "b": 7.674, "c": 5.88, "beta": 112.77}, "sites": [["Sr", "4i", 0.1634, 0, 0.3344], ["As", "4i", 0.4962, 0, 0.7873], ["As", "8j", 0.1387, 0.2324, 0.8059]], "relaxed_in": "r²SCAN+rVV10", "starting_structure": "a calculated one from the Materials Project"}, "ground_state": {"method": "r²SCAN+rVV10", "program": "dft", "energy_above_hull_meV_per_atom": 0, "magnetic_order": "none"}, "notes_on_the_results": {"notes": ["Of the sites that DFT relaxed, the cheapest is As2.", "Relaxing moves the nearest atoms: 2 As by between 0.22 Å inwards and 0.10 Å outwards.", "A learned potential (PET-OMat) gave DFT its first guesses, and found no other low minimum by pushing the atoms around this vacancy. Also relaxed: As1, 0.85 eV higher (its largest move is As's 0.57 Å). That comparison is only on the relaxation's coarser k-points."]}, "run_times": {"this_property": ["The learned potential PET-OMat, relaxations of a supercell with a vacancy (47 atoms, 2 defect positions): 20 s on 16 vCPUs (AMD EPYC).", "r²SCAN+rVV10 relaxation in a fixed cell, 4 runs (20 k-points): from 70 s (47 atoms, 9 steps) to 2.0 min (47 atoms, 7 steps) on 16 vCPUs (Intel Xeon), summing to 6.5 min.", "r²SCAN+rVV10 single point, 2 runs (8 atoms): 9 s (120 k-points) and 34 s (864 k-points) on 4 vCPUs.", "r²SCAN+rVV10 single point, 3 runs (47 atoms): from 35 s (20 k-points) to 4.4 min (144 k-points) on 16 vCPUs (Intel Xeon), summing to 5.8 min.", "Together these used 3.4 vCPU-hours.", "Its runs, timed or not, include those on the perfect crystal, but not any shared ones behind its element's energy."]}}